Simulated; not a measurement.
{"formula": "Na3ScF6", "space_group": "P2_1/c", "property": "point defect", "of": {"defect": "S on F's site", "site": ["F", "4e", 0.2483, 0.7137, 0.4198]}, "method": {"name": "DD-RSH-CAM supercell at one k-point, with the atoms held where r²SCAN left them after a search in PBEsol, and corrected for its size", "program": "VASP 6.6.1, with our DFT code for the band gap and the permittivities, and pydefect 0.10.1 for the correction", "known_error": "Four deep acceptors' levels were 0.4 to 1.2 eV deeper than measured."}, "notes": ["In our tests on seven alkali halides, DD-RSH-CAM's gap was within 0.45 eV of the measured one in five, and 0.8 and 1.3 eV too wide in the two fluorides. So this gap may be too wide, and levels may lie nearer one edge or both than is given.", "The remaining notes are on the crystal's structure and ground state.", "The gap of a halide in r²SCAN is typically 25 to 35% too narrow, by our tests."], "caution": "Some of these results are doubtful; see the notes after them.", "structure": {"cell": {"a": 5.536, "b": 5.792, "c": 9.666, "beta": 123.73}, "sites": [["Na", "2a", 0, 0, 0], ["Na", "4e", 0.221, 0.0596, 0.7399], ["Sc", "2d", 0.5, 0, 0.5], ["F", "4e", 0.1474, 0.1792, 0.4455], ["F", "4e", 0.2483, 0.7137, 0.4198], ["F", "4e", 0.3966, 0.0682, 0.2681]], "relaxed_in": "r²SCAN", "starting_structure": "a measured one from the Crystallography Open Database"}, "values": {"host_band_gap_eV": 13.93, "stable_charges": [3, 1, 0, -1], "further_charges_may_be_stable": true, "transition_levels": [{"charges": "+3/+1", "above_valence_band_eV": 6.05, "below_conduction_band_eV": 7.88}, {"charges": "+1/0", "above_valence_band_eV": 7.12, "below_conduction_band_eV": 6.81}, {"charges": "0/-1", "above_valence_band_eV": 8.36, "below_conduction_band_eV": 5.58}]}, "ground_state": {"method": "r²SCAN", "program": "our DFT code", "energy_above_hull_meV_per_atom": 0, "magnetic_order": "none"}, "notes_on_the_results": {"notes": ["Charges from +3 to −1 were calculated, in a supercell of 80 atoms whose images lie 11.1 Å apart. There, at one mean-value k-point, away from Γ, VASP relaxed 17 defect structures with PBEsol, and then, with r²SCAN, the best at each charge that the defect held. A relaxation stops, often at its first step in the second functional, once it is predicted to gain under 4 meV more in the first or 8 meV in the second, and that gain is counted. One that runs out of steps may have up to 50 meV left. The size correction (after Kumagai and Oba) uses a static permittivity of 7 to 67 by axis. Of three sites it is on the one that is lowest at a charge of −1, by 0.15 and 0.24 eV in PBEsol. Its other charges were started only there, and on another site its levels may differ.", "VASP then ran DD-RSH-CAM on five of the defect's structures and on the perfect cell, with the atoms held. Those are the states that were stable in r²SCAN or might become so, and the hybrid hasn't tested any other charge. The valence-band top is the perfect cell's highest level, moved by r²SCAN's step from its k-point to the true top, and the gap of 13.9 eV is DD-RSH-CAM's by our DFT code. DD-RSH-CAM's share of exact exchange falls from 100% at short range to 50% at long range, which is the inverse of the crystal's electronic permittivity, and is half way between at 0.3 Å.", "As the Fermi level rises through the gap, the defect's charge goes from +3 to +1, then 0, then −1. (+3/+1) lies 6.05 eV above the valence-band top and 7.88 eV below the conduction-band bottom. It takes more than one electron at once (negative U), and there the charge +2 lies 0.12 eV higher. (+1/0) lies 7.12 eV above the valence-band top and 6.81 eV below the conduction-band bottom. (0/−1) lies 8.36 eV above the valence-band top and 5.58 eV below the conduction-band bottom.", "Counting from the valence-band top, the study from r²SCAN's energies, in HSE06's gap of 9.3 eV, has (+3/+1) at 2.91 eV; (+1/0) at 3.84 eV; (0/−1) at 4.97 eV. That puts (+3/+1) 6.42 eV, (+1/0) 5.49 eV and (0/−1) 4.36 eV below HSE06's conduction-band bottom.", "At a charge of −1, it has 1 Sc at 2.36 Å and 4 Na at 2.52 to 2.81 Å, where F had 1 Sc at 2.02 Å and 3 Na at 2.28 to 2.53 Å, and lies 0.4 Å off the site. At a charge of 0, with one unpaired electron and 89% of the atoms' spin on one S, it has 1 Sc at 2.53 Å, 4 Na at 2.56 to 3.06 Å and 1 F at 2.82 Å, where F had 1 Sc at 2.02 Å and 3 Na at 2.28 to 2.53 Å, and lies 0.5 Å off the site. At a charge of +1, it has 1 F at 1.74 Å, where F had 1 Sc at 2.02 Å and 2 Na at 2.29 Å (of which 2 Na are now 2.57 to 2.64 Å away and 1 Sc is now 2.65 Å away), and lies 0.8 Å off the site, and one F atom has moved 0.8 Å towards the defect's site. At a charge of +3, it has 3 F at 1.65 to 1.85 Å, where F had 1 Sc at 2.02 Å and 2 Na at 2.29 Å (of which 2 Na are now 2.61 to 2.81 Å away and 1 Sc is now 3.37 Å away), and lies 1.4 Å off the site, and one F atom has moved 1.0 Å towards the defect's site.", "At a charge of +3, DD-RSH-CAM leaves a force of 2.2 eV/Å, net of any in the perfect cell, on an atom, so that state might gain up to some tenths of an eV by relaxing.", "At a charge of +3 at least one starting structure didn't settle, or rearranged the whole cell, and is left out.", "No charge more positive than +3 was calculated, though it may reach one, so a level may be missing. Only the nearest neighbours are listed, so longer bonds may be left out."]}, "run_times": {"this_property": ["Our DFT code, r²SCAN DFPT permittivity and Born charges with their ground state (20 atoms, 36 k-points, further k-points of its own for the field's response): 10 s on 16 vCPUs (AMD EPYC).", "Our DFT code, RPA@r²SCAN dielectric matrix at one q-point with its ground state (20 atoms, 2 k-points, 1,075 empty bands, 150 eV screening cutoff): 24 s on 16 vCPUs (AMD EPYC).", "Our DFT code, DD-RSH-CAM single point (20 atoms, 24 k-points): 84 s on 16 vCPUs (Intel Xeon).", "Our DFT code, DD-RSH-CAM's screened stand-in single point with band energies (20 atoms, 24 k-points, bands at 8 k-points): 1.8 min on 16 vCPUs (AMD EPYC).", "Our DFT code, r²SCAN single point (20 atoms, 36 k-points): 8 s on 4 vCPUs (AMD EPYC).", "Our DFT code, HSE06 single point with band energies (20 atoms, 24 k-points, bands at 8 k-points): 95 s on 16 vCPUs (AMD EPYC).", "Our DFT code, r²SCAN single point with band energies (20 atoms, 72 k-points, bands at 4 k-points): 17 s on 4 vCPUs (AMD EPYC).", "Our DFT code, r²SCAN DFPT Γ-point phonons, permittivity and Born charges with their ground state (20 atoms, 36 k-points, further k-points of its own for the field's response): 33 s on 16 vCPUs (AMD EPYC).", "pydefect, finite-size charge corrections, 22 runs: 2 to 4 s each on 4 vCPUs, summing to 62 s.", "Its runs, timed or not, include those on the perfect crystal, and the semilocal search for the defect's structures."]}}